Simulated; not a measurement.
{"formula": "Sc3AlO", "space_group": "Cmcm", "property": "orbital make-up of the electronic states", "method": {"name": "r²SCAN, with Löwdin's projections of the states", "program": "our DFT code", "known_error": "In our tests on 61 crystals, our DFT code and VASP agreed within 0.05 eV on a centre and 1 point on a share nine times in ten, but another choice of orbitals often changes a share by 10 to 60% of itself, and typically moves a centre by 0.1 eV, or by 0.3 for an early metal's d and 0.7 for a metal's p."}, "notes": ["Our DFT code projects the states on free atoms' orbitals, made orthogonal by Löwdin's method, and our own script averages over energy, so counts and shares are approximate.", "A shell's centre is the mean energy of the middle 80% of its filled states, over all its element's atoms, and its marks are the means around their 10% and 90% points. Its count includes its share of the bonds, so a formally empty shell has one too.", "What a shell has below the lowest energy that is counted, as in the 2s bands of N, O and F, is left out, so its count can be short.", "Energies are from the Fermi level, and states are counted down to −12 eV. A shell may have gaps between its marks, so its centre is a mean and needn't be a level. Weight in a distant band can pull a mark far out, and the centre too.", "Densities of states are of both spins, and are converged to about 5%, except beside narrow peaks and in dips. Those at the Fermi level are averaged over about 0.1 eV, so beside a steep edge they take in its tail.", "The rest of the states lies in shells that aren't named, such as most elements' outer s, or in no orbital, as between the atoms. Most metals' empty p shells aren't projected on, so their neighbours' counts and shares take in part of that weight.", "The d shell of Sc is wide enough to take in part of the neighbours' states, so its weight in the filled states and at the Fermi level can be too high."], "structure": {"cell": {"a": 3.318, "b": 11.557, "c": 8.924}, "sites": [["Sc", "4c", 0, 0.0379, 0.25], ["Sc", "8f", 0, 0.3741, 0.0391], ["Al", "4c", 0, 0.7455, 0.25], ["O", "4a", 0, 0, 0]], "relaxed_in": "r²SCAN", "starting_structure": "a calculated one from the Alexandria database"}, "values": {"filled_shells": {"Sc 3d": {"electrons_per_atom": 1.8, "centre_eV": -1.68, "lower_mark_eV": -6.2, "upper_mark_eV": -0.2}, "Al 3p": {"electrons_per_atom": 2.7, "centre_eV": -1.87, "lower_mark_eV": -4.1, "upper_mark_eV": -0.8}, "O 2p": {"electrons_per_atom": 5.0, "centre_eV": -6.44, "lower_mark_eV": -7.0, "upper_mark_eV": -5.6}}, "states_at_the_fermi_level_per_eV_per_atom": 0.63, "mean_states_per_eV_per_atom_in_ranges_from_the_fermi_level": {"−1.5 to 0 eV": 0.66, "−0.3 to 0 eV": 0.67, "0 to 0.3 eV": 0.65, "0 to 1.5 eV": 0.64}, "shares_at_the_fermi_level_percent": {"Sc 3d": 84, "Al 3p": 7, "O 2p": 1, "the rest": 8}, "states_at_the_fermi_level_per_eV_per_atom_of_its_element": {"Sc 3d": 0.88, "Al 3p": 0.22, "O 2p": 0.022}}, "ground_state": {"method": "r²SCAN", "program": "our DFT code", "energy_above_hull_meV_per_atom": 39, "magnetic_order": "none"}, "notes_on_the_results": {"notes": ["Within 1.5 eV of the Fermi level the density of states, per eV and atom and averaged over about 0.1 eV, is highest (0.80) at the upper end of that range. Within 1.5 eV of the Fermi level it is lowest (0.48) at the lower end of that range.", "The remaining notes are on the crystal's structure and ground state.", "The crystal lies 39 meV per atom above another structure of this formula, one from OQMD in space group Pm-3m."]}, "run_times": {"this_property": ["Our DFT code, r²SCAN single point with density of states (10 atoms, 484 k-points, 3,528-point k-mesh for the density of states): 36 s on 16 vCPUs (AMD EPYC)."]}}